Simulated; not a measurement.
{"formula": "KLaTi2O6", "space_group": "C2/c", "property": "Bader charges", "method": {"name": "r²SCAN, with Bader's analysis of the density", "program": "our DFT code", "known_error": "In our tests on over 100 crystals, our DFT code's and VASP's mean charges of an element differed by 0.01 e in the median, and by about 0.3 e at most, in perchlorates, where our DFT code's match a calculation with all the electrons."}, "notes": ["Sites are numbered by element in the order of the structure's list, and are given only where an element's atoms differ by 0.05 e or more.", "A Bader charge is not an oxidation state: in a salt it's usually smaller, and in an alloy it also counts how the atoms share the space.", "Our own script averages the atoms' charges, and gives any maximum of the density on a bond between two like atoms of a non-metal or metalloid to those atoms.", "The remaining notes are on the crystal's structure and ground state.", "In a wide-gap oxide of Ti, V, Nb, Ta, Mo or W, the gap in r²SCAN is typically 0 to 15% below the measured edge of absorption, by our tests."], "structure": {"cell": {"a": 10.789, "b": 10.371, "c": 6.171, "beta": 106.2}, "sites": [["K", "4e", 0, 0.1879, 0.25], ["La", "4e", 0, 0.6071, 0.25], ["Ti", "8f", 0.2079, 0.0822, 0.7653], ["O", "8f", 0.1172, 0.4206, 0.1428], ["O", "8f", 0.1463, 0.2384, 0.6946], ["O", "8f", 0.1525, 0.0164, 0.0041]], "relaxed_in": "r²SCAN", "starting_structure": "a calculated one from the Alexandria database"}, "values": {"mean_charges_e": {"K": 0.86, "La": 2.2, "Ti": 2.23, "O": -1.25}, "charges_of_unlike_sites_e": {"O1": -1.29, "O2": -1.22, "O3": -1.25}, "mean_basin_volumes_Å3": {"K": 19.6, "La": 19.0, "Ti": 8.6, "O": 18.4}}, "ground_state": {"method": "r²SCAN", "program": "our DFT code", "energy_above_hull_meV_per_atom": 95, "magnetic_order": "none"}, "notes_on_the_results": {"notes": ["The remaining notes are on the crystal's structure and ground state.", "The crystal lies 95 meV per atom above another structure of this formula, one from our own calculations in space group P4/mmm."]}, "run_times": {"this_property": ["Our DFT code, r²SCAN single point with Bader charges (20 atoms, 120 k-points): 12 s on 16 vCPUs (Intel Xeon)."]}}